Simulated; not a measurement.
{"formula": "EuCO3", "space_group": "Pnma", "property": "phonon spectrum", "method": {"name": "harmonic phonons by finite displacements in r²SCAN", "program": "The DFT code for the forces and phonopy 4.13 for the interpolation, with our own scripts for the force constants and sums", "known_error": "In our tests of r²SCAN on magnetic insulators, mostly with a U, the highest optical frequency at Γ, without any longitudinal shift, was typically 1% from the measured one and at worst 35% (17 crystals), and the entropy, which lacks the spins' part, up to 22% too low (4)."}, "notes": ["The force constants are from frozen waves at 9 distinct wavevectors, on a superlattice that is at least 15 Å across.", "The LO–TO splitting is from Born charges and ε∞ found by perturbation theory with PBEsol+U, on the crystal as relaxed in PBEsol+U, with a U of 8.8 eV on Eu, so the longitudinal modes and the highest frequency are less sure than the rest.", "The optical frequencies at Γ are without the shift of the longitudinal modes.", "The sums over the modes are given whether or not the crystal survives to each temperature, and leave out anharmonicity, thermal expansion and the spins' part.", "An instability between the calculated wavevectors could be missed, as could a weak one to a uniform strain.", "The Debye temperature is that of a Debye spectrum with the same mean frequency, and can lie far from the usual one, which rests on the sound waves.", "The dispersion's lines are in the reciprocal axes of the conventional cell, and run from Γ up to the wave that doubles the primitive cell. A point with * is interpolated, which is least sure for the lowest branches, and can make a real mode imaginary. At ζ = 0 the longitudinal modes have their shift for that direction.", "Wavevectors q are in the reciprocal axes of the conventional cell.", "The remaining notes are on the crystal's structure and ground state.", "r²SCAN can make the volume of a compound of divalent Eu 5% too small.", "Going by its formulas, the lowest mixture of competing phases holds more trivalent Eu than the crystal does. r²SCAN binds that ion too weakly, and so puts the crystal too low against that mixture, by up to about 120 meV per atom.", "r²SCAN puts europium's filled 4f states too high, so the real gap may be much wider than r²SCAN's.", "r²SCAN can choose the wrong magnetic order, or give one to a crystal that really has none."], "caution": "The crystal's structure or ground state is in some doubt; see the notes after the results.", "values": {"has_imaginary_modes": false, "highest_frequency_cm-1": 1548, "optical_frequencies_at_gamma_cm-1": [75, 78, 78, 80, 90, 94, 100, 129, 131, 139, 145, 147, 154, 157, 157, 159, 169, 170, 172, 182, 182, 186, 186, 187, 205, 215, 231, 233, 242, 250, 257, 259, 261, 686, 686, 689, 689, 692, 694, 701, 702, 822, 823, 855, 855, 1060, 1061, 1063, 1064, 1395, 1414, 1432, 1433, 1440, 1443, 1446, 1533], "highest_longitudinal_frequency_at_gamma_cm-1": 1548, "frequencies_at_zone_boundary_cm-1": {"q = (0, 0, 1/2)": [47, 47, 47, 47, 83, 83, 90, 90, 95, 95, 112, 112, 139, 139, 158, 158, 158, 158, 175, 175, 176, 176, 181, 181, 185, 185, 192, 192, 241, 241, 244, 244, 252, 252, 262, 262, 686, 686, 690, 690, 695, 695, 699, 699, 822, 822, 855, 855, 1062, 1062, 1062, 1062, 1404, 1404, 1433, 1433, 1443, 1443, 1534, 1534], "q = (1/2, 0, 1/2)": [57, 57, 66, 66, 68, 68, 71, 71, 106, 106, 113, 113, 149, 149, 166, 166, 168, 168, 178, 178, 179, 179, 184, 184, 209, 209, 214, 214, 214, 214, 222, 222, 250, 250, 251, 251, 687, 687, 689, 689, 696, 696, 698, 698, 841, 841, 841, 841, 1062, 1062, 1062, 1062, 1416, 1416, 1429, 1429, 1458, 1458, 1468, 1468], "q = (1/2, 0, 0)": [59, 59, 59, 59, 73, 73, 79, 79, 93, 93, 122, 122, 146, 146, 162, 162, 164, 164, 168, 168, 186, 186, 196, 196, 202, 202, 207, 207, 218, 218, 229, 229, 248, 248, 253, 253, 687, 687, 689, 689, 692, 692, 701, 701, 840, 840, 843, 843, 1061, 1061, 1063, 1063, 1416, 1416, 1430, 1430, 1438, 1438, 1479, 1479], "q = (0, 1/2, 0)": [65, 65, 77, 77, 90, 90, 95, 95, 96, 96, 125, 125, 146, 146, 158, 158, 158, 158, 171, 171, 172, 172, 208, 208, 212, 212, 218, 218, 232, 232, 237, 237, 257, 257, 258, 258, 690, 690, 694, 694, 696, 696, 697, 697, 822, 822, 854, 854, 1057, 1057, 1057, 1057, 1417, 1417, 1421, 1421, 1468, 1468, 1511, 1511], "q = (1/2, 1/2, 1/2)": [69, 69, 69, 69, 81, 81, 81, 81, 120, 120, 120, 120, 162, 162, 162, 162, 173, 173, 173, 173, 196, 196, 196, 196, 215, 215, 215, 215, 229, 229, 229, 229, 249, 249, 249, 249, 690, 690, 690, 690, 698, 698, 698, 698, 840, 840, 840, 840, 1057, 1057, 1057, 1057, 1433, 1433, 1433, 1433, 1467, 1467, 1467, 1467], "q = (0, 1/2, 1/2)": [71, 71, 72, 72, 76, 76, 93, 93, 95, 95, 132, 132, 149, 149, 151, 151, 158, 158, 166, 166, 173, 173, 197, 197, 217, 217, 224, 224, 231, 231, 247, 247, 250, 250, 261, 261, 688, 688, 693, 693, 696, 696, 699, 699, 822, 822, 854, 854, 1057, 1057, 1057, 1057, 1415, 1415, 1430, 1430, 1441, 1441, 1528, 1528], "q = (1/2, 1/2, 0)": [71, 71, 71, 71, 92, 92, 92, 92, 112, 112, 112, 112, 166, 166, 166, 166, 173, 173, 173, 173, 197, 197, 197, 197, 215, 215, 215, 215, 227, 227, 227, 227, 247, 247, 247, 247, 692, 692, 692, 692, 696, 696, 696, 696, 840, 840, 840, 840, 1057, 1057, 1057, 1057, 1442, 1442, 1442, 1442, 1458, 1458, 1458, 1458]}, "dispersion_cm-1": {"(ζ, 0, 0)": {"ζ = 0": [0, 0, 0, 75, 78, 79, 80, 90, 94, 100, 129, 133, 139, 145, 147, 154, 157, 159, 169, 170, 172, 182, 182, 186, 186, 187, 205, 215, 231, 233, 242, 249, 250, 257, 261, 261, 686, 686, 689, 689, 692, 694, 701, 702, 823, 834, 855, 855, 1060, 1061, 1063, 1064, 1395, 1414, 1432, 1433, 1440, 1443, 1446, 1533], "ζ = 1/4*": [27, 32, 51, 70, 71, 78, 81, 82, 91, 105, 120, 131, 142, 146, 155, 155, 160, 162, 171, 172, 177, 183, 187, 188, 190, 192, 210, 213, 223, 226, 241, 244, 245, 249, 257, 259, 686, 687, 688, 690, 692, 693, 700, 702, 828, 836, 851, 851, 1060, 1061, 1063, 1064, 1401, 1420, 1433, 1433, 1438, 1444, 1446, 1516], "ζ = 1/2": [59, 59, 59, 59, 73, 73, 79, 79, 93, 93, 122, 122, 146, 146, 162, 162, 164, 164, 168, 168, 186, 186, 196, 196, 202, 202, 207, 207, 218, 218, 229, 229, 248, 248, 253, 253, 687, 687, 689, 689, 692, 692, 701, 701, 840, 840, 843, 843, 1061, 1061, 1063, 1063, 1416, 1416, 1430, 1430, 1438, 1438, 1479, 1479]}, "(0, ζ, 0)": {"ζ = 0": [0, 0, 0, 75, 78, 79, 80, 90, 94, 100, 129, 131, 145, 147, 147, 154, 157, 157, 159, 169, 171, 172, 182, 186, 186, 187, 205, 215, 231, 233, 242, 250, 257, 259, 261, 268, 686, 686, 689, 690, 692, 694, 701, 702, 822, 823, 855, 855, 1060, 1061, 1063, 1064, 1395, 1414, 1432, 1433, 1443, 1446, 1533, 1541], "ζ = 1/4*": [34, 43, 75, 77, 80, 83, 92, 94, 95, 98, 119, 131, 145, 150, 156, 156, 158, 159, 164, 172, 174, 183, 188, 190, 204, 205, 206, 217, 226, 231, 244, 247, 248, 257, 259, 262, 688, 690, 690, 694, 694, 694, 698, 698, 822, 822, 855, 855, 1058, 1059, 1060, 1062, 1403, 1419, 1422, 1428, 1446, 1477, 1510, 1530], "ζ = 1/2": [65, 65, 77, 77, 90, 90, 95, 95, 96, 96, 125, 125, 146, 146, 158, 158, 158, 158, 171, 171, 172, 172, 208, 208, 212, 212, 218, 218, 232, 232, 237, 237, 257, 257, 258, 258, 690, 690, 694, 694, 696, 696, 697, 697, 822, 822, 854, 854, 1057, 1057, 1057, 1057, 1417, 1417, 1421, 1421, 1468, 1468, 1511, 1511]}, "(0, 0, ζ)": {"ζ = 0": [0, 0, 0, 75, 78, 79, 80, 90, 94, 100, 129, 131, 139, 145, 147, 154, 157, 159, 169, 170, 172, 178, 182, 182, 186, 186, 187, 215, 231, 233, 242, 250, 257, 259, 261, 273, 686, 686, 689, 689, 692, 696, 701, 702, 822, 823, 855, 855, 1060, 1061, 1063, 1064, 1395, 1414, 1432, 1433, 1440, 1443, 1533, 1548], "ζ = 1/4*": [24, 25, 44, 65, 66, 87, 88, 90, 93, 102, 118, 125, 138, 141, 155, 156, 157, 160, 171, 171, 177, 179, 181, 182, 183, 183, 188, 208, 234, 236, 245, 247, 253, 260, 260, 267, 686, 686, 689, 691, 692, 697, 700, 700, 822, 823, 855, 855, 1060, 1062, 1063, 1064, 1398, 1411, 1432, 1433, 1441, 1443, 1532, 1542], "ζ = 1/2": [47, 47, 47, 47, 83, 83, 90, 90, 95, 95, 112, 112, 139, 139, 158, 158, 158, 158, 175, 175, 176, 176, 181, 181, 185, 185, 192, 192, 241, 241, 244, 244, 252, 252, 262, 262, 686, 686, 690, 690, 695, 695, 699, 699, 822, 822, 855, 855, 1062, 1062, 1062, 1062, 1404, 1404, 1433, 1433, 1443, 1443, 1534, 1534]}}, "density_of_states": {"bin_width_cm-1": 100, "percent_of_modes": [15, 26, 20, 0, 0, 0, 13, 0, 7, 0, 7, 0, 0, 0, 12, 2]}, "mean_frequency_cm-1": 510, "mean_frequency_by_element_cm-1": {"Eu": 98, "C": 997, "O": 484}, "debye_temperature_of_the_mean_frequency_K": 978, "widest_gap_cm-1": 412, "branch_groups": [{"branches": 36, "range_cm-1": [0, 273], "kinetic_energy_percent": {"O": 60, "Eu": 33}}, {"branches": 8, "range_cm-1": [685, 702], "kinetic_energy_percent": {"O": 92}}, {"branches": 4, "range_cm-1": [822, 855], "kinetic_energy_percent": {"C": 79, "O": 21}}, {"branches": 4, "range_cm-1": [1057, 1064], "kinetic_energy_percent": {"O": 100}}, {"branches": 8, "range_cm-1": [1395, 1548], "kinetic_energy_percent": {"C": 73, "O": 27}}], "zero_point_energy_meV_per_atom": 94.8, "vibrational_free_energy_meV_per_atom": {"50 K": 94, "100 K": 92, "200 K": 80, "298 K": 62, "600 K": -27, "1000 K": -194}, "vibrational_entropy_J_per_K_mol_atoms": {"50 K": 2.1, "100 K": 7.0, "200 K": 15.2, "298 K": 21.3, "600 K": 34.4, "1000 K": 45.7}, "isochoric_heat_capacity_J_per_K_mol_atoms": {"50 K": 4.3, "100 K": 9.6, "200 K": 14.0, "298 K": 16.4, "600 K": 20.9, "1000 K": 23.1}, "isochoric_specific_heat_at_298_K_J_per_g_K": 0.388, "mean_on_site_force_constant_N_per_m": {"Eu": 105, "C": 875, "O": 369}, "rms_displacement_along_one_axis_at_298_K_Å": {"Eu": 0.09, "C": 0.088, "O": 0.108}, "rms_displacement_along_one_axis_at_0_K_Å": {"Eu": 0.036, "C": 0.052, "O": 0.064}, "rms_displacement_by_axis_at_298_K_Å": {"Eu": {"a": 0.096, "b": 0.086, "c": 0.088}, "C": {"a": 0.088, "b": 0.084, "c": 0.091}, "O": {"a": 0.124, "b": 0.097, "c": 0.102}}}, "structure": {"cell": {"a": 5.95, "b": 5.102, "c": 8.443}, "sites": [["Eu", "4c", 0.2448, 0.25, 0.0842], ["C", "4c", 0.0863, 0.25, 0.7426], ["O", "4c", 0.0955, 0.25, 0.5903], ["O", "8d", 0.0872, 0.0314, 0.8192]], "relaxed_in": "r²SCAN", "starting_structure": "a calculated one from the Materials Project"}, "ground_state": {"method": "r²SCAN", "program": "dft", "energy_above_hull_meV_per_atom": 0, "magnetic_order": "ferromagnetic"}, "notes_on_the_results": {"notes": ["The zone's boundary is listed only where a wave doubles the cell. The softest mode there has 78% of its kinetic energy on Eu and 18% on O, and moves the atoms mostly along a.", "The forces are those of its calculated ferromagnetic order at 0 K.", "The remaining notes are on the crystal's structure and ground state.", "Learned potentials relaxed some other structures of this formula and put them higher, and DFT didn't calculate them, so one may still be lower."]}, "run_times": {"this_property": ["r²SCAN single point, 109 runs (spin-polarised): from 31 s (20 atoms, 256 k-points) to 17 min (80 atoms, 64 k-points) on 16 vCPUs, summing to 8.7 h.", "PBEsol+U single point, 2 runs (20 atoms, spin-polarised): 14 s (36 k-points) and 27 s (160 k-points) on 4 vCPUs (AMD EPYC).", "PBEsol+U relaxation (20 atoms, 36 k-points, spin-polarised, 6 steps): 13 s on 16 vCPUs (AMD EPYC).", "PBEsol+U single point with band energies, 2 runs (20 atoms, 160 k-points, spin-polarised): 18 s (bands at 16 k-points) and 26 s (bands at 71 k-points) on 16 vCPUs (AMD EPYC).", "PBEsol+U DFPT permittivity and Born charges with their ground state (20 atoms, 36 k-points, further k-points of its own for the field's response, spin-polarised): 21 s on 16 vCPUs (AMD EPYC).", "phonopy, phonon spectrum and thermal properties from given force constants (20 atoms): 5 s on 4 vCPUs (AMD EPYC).", "phonopy, phonon density of states from given force constants (20 atoms): 3 s on 4 vCPUs (AMD EPYC).", "phonopy, phonon dispersion from given force constants (20 atoms): 2 s on 4 vCPUs (AMD EPYC).", "Together these used 140 vCPU-hours."]}}